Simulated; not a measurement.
{"formula": "Cs2SrFeBr6", "space_group": "C2/m", "property": "effective masses", "method": {"name": "r²SCAN+U+rVV10 without spin–orbit coupling or phonons, as the bare bands' conductivity masses, averaged over each edge's carriers at 300 K", "program": "The DFT code and BoltzTraP2 26.3.1"}, "notes": ["A carrier's mass is the harmonic mean over directions.", "The distance to the next band is the least at one k-point, among the states within 0.1 eV of the edge.", "The masses are averaged over magnetic domains.", "The moments are held in their order, which a real crystal may have lost at 300 K. Another order, even of nearly the same energy, can halve or double a heavy mass.", "Values are capped at 50 mₑ. A heavier mass is only rough, and the interpolation's noise can make it far too light.", "These masses can depend strongly on the U, and with the same U two codes differed by a quarter in one of our tests. Real carriers in such a crystal may hop as small polarons, which are left out.", "The remaining notes are on the crystal's structure and ground state.", "In our tests on five chlorides and bromides, the gap in r²SCAN with a U was up to 1.5 eV too narrow.", "r²SCAN+U+rVV10 can choose the wrong magnetic order, or give one to a crystal that really has none.", "With a U, an order of the d orbitals can distort a crystal far more than it really does."], "caution": "Some of these results are doubtful; see the notes after them.", "values": {"electron_mass_mₑ": "over 50", "electron_masses_by_direction_mₑ": {"at 2° from the normal to the bc plane": 25, "along b": "over 50", "at 2° from c": "over 50"}, "electron_density_of_states_mass_mₑ": 14, "effective_density_of_conduction_states_at_300_K_per_cm3": 1.4e+21, "distance_to_the_next_conduction_band_of_its_spin_eV": 0.09, "hole_mass_mₑ": 23, "hole_masses_by_direction_mₑ": {"along a": 12, "along b": 37, "along c": 46}, "hole_density_of_states_mass_mₑ": 13, "effective_density_of_valence_states_at_300_K_per_cm3": 1.1e+21, "distance_to_the_next_valence_band_of_its_spin_eV": 0.0}, "structure": {"cell": {"a": 13.337, "b": 7.671, "c": 6.961, "beta": 90.21}, "sites": [["Cs", "4i", 0.3318, 0, 0.2828], ["Sr", "2a", 0, 0, 0], ["Fe", "2c", 0, 0, 0.5], ["Br", "4i", 0.1672, 0, 0.7199], ["Br", "8j", 0.0828, 0.2496, 0.2864]], "relaxed_in": "r²SCAN+U+rVV10 (U = 2.5 eV on Fe)", "starting_structure": "a calculated one from the Alexandria database"}, "ground_state": {"method": "r²SCAN+U+rVV10", "program": "dft", "energy_above_hull_meV_per_atom": 43, "magnetic_order": "antiferromagnetic"}, "notes_on_the_results": {"notes": ["Electrons: 24.9 mₑ at 2° from the normal to the bc plane, 72 along b and 400 at 2° from c, with a harmonic mean of 53. Their density-of-states mass, with all bands and valleys, is 14.3 mₑ. At the edge's own wavevector, the next band of its spin lies 0.14 eV higher. Among the states within 0.1 eV of the edge, that vertical distance falls to about 0.09 eV.", "The magnetic cell is twice as large as the crystal's primitive cell. That folds the bands, so the next band can be the same one, brought from another wavevector.", "The remaining notes are on the crystal's structure and ground state.", "The crystal's structure is within 0.1 Å of space group P-3m1.", "The crystal's relaxation began in space group P-3m1 with 10 atoms in the primitive cell, and didn't keep that symmetry."], "on_the_method": {"known_error": "We have no test on magnets or on bands as narrow as its electrons' and holes', whose masses depend strongly on the functional and the U, and whose real carriers often hop as small polarons."}}, "run_times": {"this_property": ["r²SCAN+U+rVV10 single point with band energies, 5 runs (20 atoms, 64 k-points, spin-polarised): from 54 s (bands at 275 k-points) to 4.2 min (bands at 320 k-points) on 16 vCPUs, summing to 12 min.", "BoltzTraP2, band interpolation and Boltzmann transport (20 atoms, 14 bands, 514 irreducible k-points): 8 s on 4 vCPUs (AMD EPYC).", "Together these used 3.2 vCPU-hours."]}}